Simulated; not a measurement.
{"formula": "C14H24Cl12MnN8Nb6", "space_group": "Fm-3m", "property": "electronic permittivity and Born charges", "method": {"name": "HSE06 perturbation theory, with the ions held, on the structure from r²SCAN+rVV10, in its magnetic order", "program": "dft", "known_error": "In our tests of HSE06 on 15 magnetic insulators, beside four in which it gave no value or didn't finish, the electronic permittivity was typically 6% from the measured one, and no crystal's mean error was much over 10%, except in two compounds of Eu, whose values were 20 and 51% too high, but no tested crystal was molecular or hydrogen-bonded."}, "notes": ["The indices and the reflectance, at normal incidence, hold well below the gap and above the vibrations, and the polarisability is by Clausius and Mossotti's relation.", "Tensors have x along a and y in the plane of a and b, and a Born tensor is that of the atom at its site's listed position, with a row for each direction of the field. An element's sites are numbered in the structure's order.", "The structure's stability wasn't tested in HSE06.", "The remaining notes are on the crystal's structure and ground state.", "Without a U, the gap in r²SCAN+rVV10 of a compound with moments on an open d shell can be several times too narrow.", "r²SCAN+rVV10 can choose the wrong magnetic order, or give one to a crystal that really has none."], "caution": "Some of these results are doubtful; see the notes after them.", "structure": {"cell": {"a": 15.365}, "sites": [["Mn", "4a", 0, 0, 0], ["Nb", "24e", 0.3654, 0, 0], ["C", "24e", 0.219, 0, 0], ["C", "32f", 0.1938, 0.1938, 0.1938], ["N", "8c", 0.25, 0.25, 0.25], ["N", "24e", 0.1435, 0, 0], ["H", "96k", 0.1533, 0.1533, 0.2355], ["Cl", "48i", 0.5, 0.1593, 0.1593]], "relaxed_in": "r²SCAN+rVV10", "starting_structure": "a measured one from the Crystallography Open Database"}, "values": {"electronic_permittivity": 3.34, "refractive_index": 1.83, "principal_refractive_indices": [1.828, 1.828, 1.828], "birefringence": 0.0, "reflectance_below_the_gap": 0.086, "electronic_polarisability_Å3_per_formula_unit": 94.9, "electronic_permittivity_tensor": [[3.34, 0, 0], [0, 3.34, 0], [0, 0, 3.34]], "born_charges_e": [{"site": "Mn", "mean": 3.45}, {"site": "Nb", "mean": 1.42, "tensor": [[2.09, 0, 0], [0, 1.08, 0], [0, 0, 1.08]]}, {"site": "C1", "mean": 0.03, "tensor": [[0.02, 0, 0], [0, 0.04, 0], [0, 0, 0.04]]}, {"site": "C2", "mean": 0.32, "tensor": [[0.32, 0.09, 0.09], [0.09, 0.32, 0.09], [0.09, 0.09, 0.32]]}, {"site": "N1", "mean": -0.56}, {"site": "N2", "mean": -1.07, "tensor": [[-2.02, 0, 0], [0, -0.6, 0], [0, 0, -0.6]]}, {"site": "H", "mean": 0.06, "tensor": [[0.07, 0.02, -0.02], [0.02, 0.07, -0.02], [-0.06, -0.06, 0.03]]}, {"site": "Cl", "mean": -0.71, "tensor": [[-0.31, 0, 0], [0, -0.9, -0.69], [0, -0.69, -0.9]]}]}, "ground_state": {"method": "r²SCAN+rVV10", "program": "dft", "energy_above_hull_meV_per_atom": 258, "magnetic_order": "ferromagnetic", "kind_of_order_is_decided_in_this_method": false}, "notes_on_the_results": {"notes": ["Where the gap without exact exchange is narrow or closed, as it is here, HSE06's electronic permittivity can be far off.", "The remaining notes are on the crystal's structure and ground state.", "The magnetic order is undecided, since the lowest states are too close to rank with confidence. The spins lie 10.9 Å or more apart and hardly couple, so they would be paramagnetic at all but the lowest temperatures."]}, "run_times": {"this_property": ["HSE06 single point (65 atoms, 2×2×2 k-mesh, spin-polarised): 99 s on 16 vCPUs (Intel Xeon).", "HSE06 DFPT permittivity and Born charges with their ground state (65 atoms, 2×2×2 k-mesh, further k-points of its own for the field's response, spin-polarised): 4.3 min on 32 vCPUs (AMD EPYC).", "Together these used 2.7 vCPU-hours."]}}